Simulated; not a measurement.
{"formula": "CON6", "space_group": "Pnma", "property": "Bader charges", "method": {"name": "r²SCAN+rVV10, with Bader's analysis of the density", "program": "our DFT code", "known_error": "In our tests on over 100 crystals, our DFT code's and VASP's mean charges of an element differed by 0.01 e in the median, and by about 0.3 e at most, in perchlorates, where our DFT code's match a calculation with all the electrons."}, "notes": ["Sites are numbered by element in the order of the structure's list, and are given only where an element's atoms differ by 0.05 e or more.", "A Bader charge is not an oxidation state: in a salt it's usually smaller, and in an alloy it also counts how the atoms share the space.", "Our own script averages the atoms' charges, and gives any maximum of the density on a bond between two like atoms of a non-metal or metalloid to those atoms.", "The remaining notes are on the crystal's structure and ground state.", "In a crystal of molecules, the gap in r²SCAN+rVV10 was typically 35 to 45% narrower than by G₀W₀ in our tests."], "values": {"mean_charges_e": {"C": 1.93, "O": -1.22, "N": -0.12}, "charges_of_unlike_sites_e": {"N1": -0.13, "N2": -0.14, "N3": 0.2, "N4": -0.41, "N5": 0.19, "N6": -0.42}, "mean_basin_volumes_Å3": {"C": 4.2, "O": 16.7, "N": 13.6}}, "structure": {"cell": {"a": 5.364, "b": 5.525, "c": 13.82}, "sites": [["C", "4c", 0.2224, 0.25, 0.0061], ["O", "4c", 0.04, 0.25, 0.0577], ["N", "4c", 0.0136, 0.25, 0.8675], ["N", "4c", 0.0022, 0.25, 0.3752], ["N", "4c", 0.0575, 0.25, 0.2969], ["N", "4c", 0.2243, 0.25, 0.9044], ["N", "4c", 0.3342, 0.25, 0.6742], ["N", "4c", 0.4716, 0.25, 0.0359]], "relaxed_in": "r²SCAN+rVV10", "starting_structure": "a measured one from the Crystallography Open Database"}, "ground_state": {"method": "r²SCAN+rVV10", "program": "our DFT code", "energy_above_hull_meV_per_atom": 607, "magnetic_order": "none"}, "notes_on_the_results": {"notes": ["The remaining notes are on the crystal's structure and ground state.", "Its volume ends 6% smaller than in the measured structure from which it began. The calculation leaves out thermal and zero-point expansion."]}, "run_times": {"this_property": ["Our DFT code, r²SCAN+rVV10 single point with Bader charges (32 atoms, 100 k-points): 25 s on 16 vCPUs (Intel Xeon)."]}}